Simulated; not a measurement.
{"formula": "Sc2O3", "space_group": "Ia-3", "property": "relaxed structure and ground state", "method": {"name": "rev-vdW-DF2", "program": "VASP 6.6.1", "in_general": "The crystal is relaxed with density functional theory in VASP, a plane-wave PAW code, using rev-vdW-DF2, a nonlocal van der Waals functional, with spin. DFT starts from a learned potential's guess (PET-MAD or PET-OMat) where that lies near the starting structure, and from the starting structure too where the guess goes far. A few collinear magnetic orders are tried wherever a moment survives, and the relaxation keeps the starting symmetry unless such an order lowers it. All this is at 0 K, for perfectly ordered crystals, without zero-point energy, spin–orbit coupling or a Hubbard U. VASP gives the energies, forces and stresses, and our own optimiser moves the atoms and the cell, with the stress corrected for the finite cutoff."}, "structure": {"cell": {"a": 9.84}, "sites": [["Sc", "8a", 0, 0, 0], ["Sc", "24d", 0.286, 0, 0.25], ["O", "48e", 0.0954, 0.1417, 0.631]], "relaxed_in": "rev-vdW-DF2", "starting_structure": "a measured one from the Crystallography Open Database", "before_relaxation": {"space_group": "Ia-3", "cell": {"a": 9.835}, "sites": [["Sc", "8a", 0, 0, 0], ["Sc", "24d", 0.2849, 0, 0.25], ["O", "48e", 0.0954, 0.1412, 0.6313]]}}, "values": {"volume_Å3_per_atom": 11.91, "density_g_per_cm3": 3.85, "formation_energy_eV_per_atom": -3.757, "band_gap_eV": 3.87, "least_direct_gap_eV": 3.87, "magnetic_order": "none"}, "measured": ["Measured at an unlisted temperature: a = 9.835 Å (Crystal Growth & Design, 2010; COD 4501808). The relaxed volume is 0.1% larger. In the measured cell, the relaxed fractional coordinates put every atom within 0.02 Å of its measured place."], "notes_on_the_results": {"notes": ["Relaxed Sc₂O₃: space group Ia-3, 40 atoms in the primitive cell, 11.91 Å³ per atom, 3.85 g/cm³", "Neighbours: Sc1 has 6 O at 2.12 Å [ScO₆ octahedron, angles 81 to 99°]. Sc2 has 6 O (2 at 2.08, 2 at 2.12 and 2 at 2.16 Å). O has 4 Sc (1 at 2.08, 2 at 2.12 and 1 at 2.16 Å). The shortest Sc–Sc distance is 3.24 Å.", "Formation energy: −3.757 eV per atom, from hcp Sc (space group P6_3/mmc) and O₂ molecules.", "Magnetism: no moments survive from a start with parallel spins.", "Band gap (rev-vdW-DF2): 3.87 eV, direct, at Γ."]}, "run_times": {"this_calculation": ["The learned potential PET-MAD, first guess at the structure, which DFT may not use (40 atoms): 12 s on 4 vCPUs (AMD EPYC).", "VASP, rev-vdW-DF2 single point, 2 runs (40 atoms): 4.3 min (3×3×3 k-mesh, spin-polarised, light settings) and 4.7 min (4×4×4 k-mesh) on 32 vCPUs (AMD EPYC).", "The learned potential PET-OMat, finite-difference Hessian to precondition DFT's relaxation (40 atoms): 14 s on 4 vCPUs (AMD EPYC).", "VASP, rev-vdW-DF2 relaxation (40 atoms, 3×3×3 k-mesh, 3 steps): 5.6 min on 32 vCPUs (AMD EPYC).", "VASP, rev-vdW-DF2 single point with band energies (40 atoms, 3×3×3 k-mesh, bands at 27 k-points): 10 min on 32 vCPUs (AMD EPYC).", "Together these used 13 vCPU-hours."]}}